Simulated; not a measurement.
{"formula": "Sr3Te4O11", "space_group": "P-1", "property": "elastic stiffness", "method": {"name": "r²SCAN, from the stresses under strains of about 1% with the atoms relaxed, at 0 K", "program": "dft", "known_error": "In our tests of r²SCAN on semiconductors and insulators without moments, the bulk modulus was typically 6% from the measured one (167 crystals), and the shear modulus 4%, mostly too high (57)."}, "notes": ["The constants are the independent ones, in Voigt's notation, with x along a and y in the plane of a and b.", "The first three moduli are a polycrystal's, as Hill's means of Reuss's and Voigt's bounds, and they give the sound speeds and the Debye temperature. The hydrostatic bulk modulus is a single crystal's, in the limit of zero pressure. The minimum conductivity is Cahill's estimate of what vibrations alone would carry in the same solid fully disordered, at high temperature, and isn't the crystal's.", "An elastically stable crystal can still have unstable vibrations.", "The values leave out spin–orbit coupling.", "The remaining notes are on the crystal's structure and ground state.", "A measured crystal that otherwise matches it is reported with a distortion to a lower symmetry, which the calculated one lacks.", "The gap in r²SCAN is typically 20 to 30% too narrow, by our tests."], "values": {"bulk_modulus_GPa": 40.2, "shear_modulus_GPa": 22.9, "young_modulus_GPa": 57.7, "poisson_ratio": 0.26, "elastically_stable": true, "elastic_constants_GPa": {"C11": 74.2, "C12": 26.8, "C13": 26.3, "C22": 62.6, "C23": 17.5, "C33": 101, "C44": 19.3, "C55": 22.3, "C66": 27.0, "C14": 2.7, "C15": 7.7, "C16": -8.4, "C24": -6.6, "C25": -3.3, "C26": -9.1, "C34": -1.0, "C35": 10.2, "C36": 0.9, "C45": -0.3, "C46": -3.6, "C56": -2.7}, "density_g_per_cm3": 5.22, "hydrostatic_bulk_modulus_GPa": 38.3, "bulk_modulus_bounds_GPa": [38.3, 42.1], "shear_modulus_bounds_GPa": [20.9, 24.9], "universal_anisotropy_index": 1.0, "bulk_over_shear_modulus": 1.76, "young_moduli_along_x_y_z_GPa": [54.8, 44.3, 85.6], "linear_compressibilities_along_x_y_z_per_TPa": [7.79, 12.3, 6.02], "longitudinal_sound_speed_km_per_s": 3.68, "transverse_sound_speed_km_per_s": 2.09, "mean_sound_speed_km_per_s": 2.33, "debye_temperature_K": 271, "minimum_lattice_thermal_conductivity_W_per_m_K": 0.67}, "structure": {"cell": {"a": 7.538, "b": 9.309, "c": 9.587, "alpha": 97.95, "beta": 109.67, "gamma": 101.83}, "sites": [["Sr", "2i", 0.1367, 0.4201, 0.1778], ["Sr", "2i", 0.2956, 0.5413, 0.6155], ["Sr", "2i", 0.3093, 0.0316, 0.1189], ["Te", "2i", 0.0139, 0.7521, 0.2736], ["Te", "2i", 0.0769, 0.8592, 0.7005], ["Te", "2i", 0.4596, 0.196, 0.547], ["Te", "2i", 0.4966, 0.6899, 0.0393], ["O", "2i", 0.0084, 0.9363, 0.8595], ["O", "2i", 0.0261, 0.649, 0.0989], ["O", "2i", 0.0474, 0.605, 0.3857], ["O", "2i", 0.1679, 0.2853, 0.4055], ["O", "2i", 0.1989, 0.7254, 0.7984], ["O", "2i", 0.2976, 0.3592, 0.8088], ["O", "2i", 0.3085, 0.8617, 0.3331], ["O", "2i", 0.3968, 0.3185, 0.1101], ["O", "2i", 0.4296, 0.1014, 0.8945], ["O", "2i", 0.4396, 0.597, 0.3732], ["O", "2i", 0.4795, 0.8091, 0.6243]], "relaxed_in": "r²SCAN", "starting_structure": "a measured one from the Crystallography Open Database"}, "ground_state": {"method": "r²SCAN", "program": "dft", "energy_above_hull_meV_per_atom": 0, "magnetic_order": "none"}, "notes_on_the_results": {"notes": ["The remaining notes are on the crystal's structure and ground state.", "The crystal's relaxation began in space group P1 with 36 atoms in the primitive cell, and ended within 0.03 Å of the higher symmetry of space group P-1."]}, "run_times": {"this_property": ["r²SCAN relaxation in a fixed cell for the elastic constants, 13 runs (36 atoms, 36 k-points): from 40 s (1 step) to 3.3 min (7 steps) on 16 vCPUs (AMD EPYC), summing to 31 min."]}}